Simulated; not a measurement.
{"step": "Al(N(CH3)2)2* + TaBr5* → Al(N(CH3)2)2Br* + TaBr4*", "face": "Al₃Ta(110)", "about": "Part of a network of reactions for the thermal atomic layer deposition of Al3Ta on itself. The slab was cut from the crystal at rev-vdW-DF2's lattice (a = 3.846, c = 8.550 Å), and is 8.1 Å thick, with its lowest 57% of atoms held and Al outermost. In rev-vdW-DF2 it had the lowest surface energy of 23 endings of 9 low-index faces that aren't polar, each in its smallest cell, at chemical potentials midway between those of the film's equilibria with its two neighbouring solids. In rev-vdW-DF2's tests of this slab with Cl, CO and an adatom, a finer k-mesh than the energies' moved an energy of adsorption by up to 0.01 eV (0.7%), a wider cell (where the site was the same) by 0.01 eV (0.6%), and more held layers by 0.04 eV (2.3%), where the percentages are of those energies' mean size.", "method": "Plane-wave PAW DFT in our DFT code. rev-vdW-DF2 made the structures and vibrations, from starts that learned potentials proposed, and r²SCAN+rVV10, optB88-vdW and RPBE are single points on those structures. optB88-vdW is close kin to rev-vdW-DF2, so their agreement shows little, and RPBE has no dispersion, so it binds large fragments too weakly. A star marks what is adsorbed. Each fragment is alone in its cell on a clean face, where a film that grows is crowded and rough. Energies are electronic, with no zero-point energy unless they say so. The slab is Al88Ta24, with its lowest 64 atoms held, in a cell of 1.86 nm² by 27.5 Å, with a dipole correction. Its k-mesh is 2×2 shifted for structures and 3×3 shifted for energies, which are extrapolated from a Gaussian smearing of 0.2 eV. Each energy had a search for lower electronic states. rev-vdW-DF2's also tested for a magnet, and the other methods have spin only where it found one. Wavenumbers are with the slab held still, so by the reduced mass the stretch of a bond to one of its atoms is too low, by up to about half where that atom is much the lighter. Reactants and products are each at their lowest found, and apart, from runs that aren't among those timed here. For a metal complex that any cycle doses, a whole silane, H2, O2, O3 and N2O, that is only among the forms in which it lands from the gas. Atoms count as bonded within 1.22 times the sum of their covalent radii plus 0.1 Å, and hollows of different stacking aren't told apart.", "search": "The learned potential PET-MAD began 18 scans and 40 guesses with the bonds half made, and refined the lowest, which it also tried at 24 other places. Another learned potential climbed from 32 copies of the lowest tops. DFT tried 1 of the lowest paths, and a lower one may exist. Moves between sites and conformers are taken to be faster than the step. One calculator jumped between all these structures, which is the likely cause of any warning on its trajectory's energy.", "known_errors": ["Against 15 barriers of small molecules on Ru, Rh, Ir and NiAl, derived from measurements (three are those of functionals that match molecular beams, one of them RPBE), the mean absolute error was 0.41 eV (46% of the mean size) in rev-vdW-DF2, 0.50 (55%) in r²SCAN+rVV10, 0.35 (39%) in optB88-vdW and 0.16 (18%) in RPBE. On average rev-vdW-DF2 put the 7 from the gas 0.56 eV (77%) too low, the 5 splittings on the surface 0.29 eV (31%) too low and the 3 recombinations 0.28 eV (22%) too high. In rev-vdW-DF2, 29 differences between them of over 0.2 eV (0.87 on average) were 58% off, and 86% had the right sign. So rev-vdW-DF2 missed our pass mark (0.2 eV and 25%, with differences under 50% off and 85% right in sign). RPBE met it. Trends between faces are barely tested. No measured case had a halogen, a precursor or a large ligand, or was on Mo or a silicide.", "In all 26 whole reactions that were checked against tabulated enthalpies (of metal halides, carbonyls and RuO₄), all four methods put the way from the gaseous precursor to the film too far uphill, by a mean 1.6 to 1.9 eV a molecule (47% to 57% of the mean size). Their spread doesn't show this error, and how it's shared among the steps is unknown.", "A random 162 steps were searched again on PET-MAD alone, about three times as hard and from another seed. In rev-vdW-DF2 its top was over 0.1 eV lower (about 14% of a typical barrier) in 24, and that much higher in 11. Only 10 of the lower ones were converged saddles that lead to the products, and those were at most 0.5 eV lower.", "As a test of the program alone, VASP made r²SCAN+rVV10 single points on the same structures for 1099 steps of smaller fragments without spin. Its barriers differed from our DFT code's by a mean 0.004 eV (0.6% of their mean size), and by at most 0.03."], "outcome": "On the lowest proposed path DFT couldn't converge this step's saddle, so the barrier is only an estimate, which may be too high or too low. The top is no stationary point: DFT relaxed it with its reacting coordinates held where PET-MAD's path was highest, and with springs on any other bond within the adsorbate that was about to part. ", "reaction_energy_eV": {"rev-vdW-DF2": -1.76, "r²SCAN+rVV10": -1.69, "optB88-vdW": -1.78, "RPBE": -1.51, "range": "0.27 eV, 16% of their mean size (0.09 eV without RPBE)", "signs": "agree"}, "in_rev-vdW-DF2": {"apart": {"Al(N(CH3)2)2*": "Al to 4 Al and 1 Ta; N to 1 Al (×2)", "TaBr5*": "Ta to 4 Al and 1 Ta; Br to 1 Al (×4)", "Al(N(CH3)2)2Br*": "Al to 4 Al and 1 Ta; N to 1 Al (×2)", "TaBr4*": "Ta to 4 Al and 1 Ta; Br to 1 Al (×4)"}, "at_the_top": {"bonds_to_the_slab_Å": {"Al1–Ta(s)": [2.74], "Al1–Al(s)": [2.8, 2.85, 3.16], "N15–Al(s)": [2.02], "Ta20–Al(s)": [2.73, 2.74, 3.09], "Ta20–Ta(s)": [3.06], "Br21–Al(s)": [2.44], "Br22–Al(s)": [2.42], "Br24–Al(s)": [2.48], "Br25–Al(s)": [2.41]}, "own_bonds_Å": {"Al1–N6": 1.81, "C2–N6": 1.46, "N6–C7": 1.45, "Al1–N15": 1.98, "C11–N15": 1.48, "N15–C16": 1.48, "Ta20–Br21": 2.93, "Ta20–Br22": 2.83, "Ta20–Br23": 2.59, "Ta20–Br24": 2.82}, "bader_charge_e": -2.71, "bader_charges_e": {"Al1": 1.5, "C2": 0.35, "N6": -1.39, "C7": 0.34, "C11": 0.29, "N15": -1.5, "C16": 0.29, "Ta20": 0.78, "Br21": -0.7, "Br22": -0.69, "Br23": -0.53, "Br24": -0.68, "Br25": -0.74}, "work_function_eV": {"clean": 4.01, "with_it": 4.5}, "d_band_centre_of_the_bonded_atoms_when_clean_eV": 0.47, "largest_move_of_a_slab_atom_Å": 0.17, "wavenumbers_cm-1": "52i 22 30 37 47 64 77 79 81 84 86 92 95 101 111 117 124 131 140 153 163 168 171 174 186 194 201 204 232 240 251 272 274 309 349 379 463 491 616 879 964 1014 1045 1069 1071 1087 1116 1134 1147 1202 1246 1385 1386 1405 1410 1412 1415 1423 1429 1439 1443 1454 1461 2833 2870 2875 2895 2903 2905 2948 2954 2966 2990 2998 3013"}}, "notes": ["Whatever has over nine atoms other than H is in a wider cell than the rest. Each energy is taken against its own cell's clean slab.", "Past the top further bonds part, to give Al(N(CH3)2)2Br* + TaBr3* + Br*, so the path doesn't end at the equation's products, and any backward rate follows only from detailed balance."], "run_times": ["a search for a fragment's poses with the learned potential PET-MAD (131 atoms): 1,798 s on 16 vCPUs (Intel Xeon).", "a search for a step's saddles with the learned potential PET-MAD (137 atoms): 4,112 s on 16 vCPUs (AMD EPYC).", "rev-vdW-DF2 search for a saddle and its ends in our DFT code, with the learned potential PET-MAD choosing the steps (137 atoms): 16,145 s on 16 vCPUs (AMD EPYC).", "rev-vdW-DF2 relaxation of a slab in our DFT code (112 atoms): 74 s on 16 vCPUs (AMD EPYC).", "rev-vdW-DF2 single point on a slab in our DFT code, with a search for lower electronic states, 2 runs (112 atoms): 42 to 577 s each on 16 vCPUs (AMD EPYC).", "r²SCAN+rVV10 single point on a slab in our DFT code, with a search for lower electronic states, 2 runs (112 to 137 atoms): 257 to 1,257 s each on 16 vCPUs (AMD EPYC, Intel Xeon).", "optB88-vdW single point on a slab in our DFT code, with a search for lower electronic states, 2 runs (112 to 137 atoms): 103 to 159 s each on 16 vCPUs (AMD EPYC).", "RPBE single point on a slab in our DFT code, with a search for lower electronic states, 2 runs (112 to 137 atoms): 84 to 89 s each on 16 vCPUs (AMD EPYC, Intel Xeon).", "searches for saddles and their ends with a learned potential, and not DFT (137 atoms): 15 s on one shared H100.", "rev-vdW-DF2 single point on a slab in our DFT code, with a search for lower electronic states (137 atoms): 344 s on 32 vCPUs (Intel Xeon).", "rev-vdW-DF2 force constants of an adsorbate by finite differences in our DFT code, 5 runs (137 atoms): 1,522 to 4,246 s each on 16 vCPUs (AMD EPYC, Intel Xeon)."]}